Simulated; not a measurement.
{"formula": "SrCuZnGa2", "space_group": "I-4m2", "property": "orbital make-up of the electronic states", "method": {"name": "r²SCAN, with Löwdin's projections of the states", "program": "our DFT code", "known_error": "In our tests on 61 crystals, our DFT code and VASP agreed within 0.05 eV on a centre and 1 point on a share nine times in ten, but another choice of orbitals often changes a share by 10 to 60% of itself, and typically moves a centre by 0.1 eV, or by 0.3 for an early metal's d and 0.7 for a metal's p."}, "notes": ["Our DFT code projects the states on free atoms' orbitals, made orthogonal by Löwdin's method, and our own script averages over energy, so counts and shares are approximate.", "A shell's centre is the mean energy of the middle 80% of its filled states, over all its element's atoms, and its marks are the means around their 10% and 90% points. Its count includes its share of the bonds, so a formally empty shell has one too.", "In our tests against measurement (in arXiv:1505.05245 and arXiv:2007.11150), r²SCAN put the d states of Zn and Cd 1.6 to 3.2 eV too high.", "Energies are from the Fermi level, and states are counted down to −12 eV, or −17 for Zn 3d, Ga 4s and Ga 4p. A shell may have gaps between its marks, so its centre is a mean and needn't be a level. Weight in a distant band can pull a mark far out, and the centre too.", "Densities of states are of both spins, and are converged to about 5%, except beside narrow peaks and in dips. Those at the Fermi level are averaged over about 0.1 eV, so beside a steep edge they take in its tail.", "The rest of the states lies in shells that aren't named, such as most elements' outer s, or in no orbital, as between the atoms. Most metals' empty p shells aren't projected on, so their neighbours' counts and shares take in part of that weight.", "The empty d shell of Sr is projected on for the shares, and not for the counts.", "The d shell of Sr is wide enough to take in part of the neighbours' states, so its weight at the Fermi level can be too high."], "structure": {"cell": {"a": 4.346, "c": 10.342}, "sites": [["Sr", "2a", 0, 0, 0], ["Cu", "2c", 0, 0.5, 0.25], ["Zn", "2d", 0, 0.5, 0.75], ["Ga", "4e", 0, 0, 0.3727]], "relaxed_in": "r²SCAN", "starting_structure": "a calculated one from the Alexandria database"}, "values": {"filled_shells": {"Cu 3d": {"electrons_per_atom": 9.7, "centre_eV": -3.02, "lower_mark_eV": -3.5, "upper_mark_eV": -2.3}, "Zn 3d": {"electrons_per_atom": 9.9, "centre_eV": -7.47, "lower_mark_eV": -7.8, "upper_mark_eV": -7.1}, "Ga 4s": {"electrons_per_atom": 1.4, "centre_eV": -6.31, "lower_mark_eV": -8.6, "upper_mark_eV": -1.7}, "Ga 4p": {"electrons_per_atom": 2.9, "centre_eV": -2.32, "lower_mark_eV": -6.1, "upper_mark_eV": -0.3}}, "states_at_the_fermi_level_per_eV_per_atom": 0.43, "mean_states_per_eV_per_atom_in_ranges_from_the_fermi_level": {"−1.5 to 0 eV": 0.46, "−0.3 to 0 eV": 0.47, "0 to 0.3 eV": 0.38, "0 to 1.5 eV": 0.31}, "shares_at_the_fermi_level_percent": {"Ga 4p": 54, "Sr 4d": 25, "Cu 3d": 6, "Ga 4s": 5, "Zn 3d": 1, "the rest": 9}, "states_at_the_fermi_level_per_eV_per_atom_of_its_element": {"Sr 4d": 0.53, "Cu 3d": 0.13, "Zn 3d": 0.016, "Ga 4s": 0.048, "Ga 4p": 0.58}}, "ground_state": {"method": "r²SCAN", "program": "our DFT code", "energy_above_hull_meV_per_atom": 48, "magnetic_order": "none"}, "notes_on_the_results": {"notes": ["Within 1.5 eV of the Fermi level the density of states, per eV and atom and averaged over about 0.1 eV, is highest (0.54) at −0.45 eV. Within 1.5 eV of the Fermi level it is lowest (0.22) at the upper end of that range."]}, "run_times": {"this_property": ["Our DFT code, r²SCAN single point with density of states, 2 runs (5 atoms, 9×9×9 k-mesh, 16×16×16 k-mesh for the density of states): 47 to 48 s each on 4 vCPUs (AMD EPYC).", "Of these, the runs added for the analysis of the shells (methods run: r²SCAN) used 3.2 vCPU-minutes.", "Of these, the runs added for the analysis of the Fermi level (methods run: r²SCAN) used 3.1 vCPU-minutes.", "A calculation may also rest on runs that weren't added for it."]}}